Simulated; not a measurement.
{"formula": "Co2GaGe2", "space_group": "P-3m1", "property": "plasma frequency and Fermi velocity", "method": {"name": "r²SCAN", "program": "The DFT code and BoltzTraP2 26.3.1", "known_error": "In our tests on 28 metals, its plasma frequencies missed the measured ones by 13% in the median and were mostly too high, most of all in the magnets Fe and FeSn, at 1.7 and 2.6 times the measured."}, "notes": ["BoltzTraP2 interpolated the bands from 366 irreducible k-points. The sums over the Fermi surface are at 300 K, without spin–orbit coupling. The plasma frequency is Drude's, unscreened. All electrons are taken to have one mean free path λ, which isn't calculated. Correlations that make electrons heavier are left out.", "The remaining notes are on the crystal's structure and ground state.", "r²SCAN puts the magnetic metals Cr, Fe and Co too low in energy beside many of their compounds, so one that has been made can seem unstable, most of all where that element is among its competing phases."], "structure": {"cell": {"a": 4.053, "c": 4.718}, "sites": [["Co", "2d", "1/3", "2/3", 0.1523], ["Ga", "1a", 0, 0, 0], ["Ge", "2d", "1/3", "2/3", 0.6518]], "relaxed_in": "r²SCAN", "starting_structure": "a calculated one from the Alexandria database"}, "values": {"plasma_frequency_eV": 3.97, "rms_fermi_velocity_1e5_m_per_s": 5.24, "resistivity_times_mean_free_path_1e-16_ohm_m2": 16.7, "lowest_plasma_frequency_eV": 2.98, "highest_plasma_frequency_eV": 4.38, "resistivity_times_mean_free_path_along_best_axis_1e-16_ohm_m2": 13.7, "resistivity_times_mean_free_path_along_worst_axis_1e-16_ohm_m2": 29.9}, "ground_state": {"method": "r²SCAN", "program": "dft", "energy_above_hull_meV_per_atom": 50, "magnetic_order": "none"}, "notes_on_the_results": {"notes": ["The plasma frequency is 4.38 eV in the ab plane and 2.98 along c, with a root mean square of 3.97.", "The resistivity times λ is 13.7 × 10⁻¹⁶ Ω m² in the ab plane and 29.9 along c, with a harmonic mean of 16.7."]}, "run_times": {"this_property": ["r²SCAN single point with band energies, 3 runs (5 atoms, 900 k-points): from 9 s (bands at 131 k-points) to 12 s (bands at 366 k-points) on 4 vCPUs (AMD EPYC), summing to 30 s.", "BoltzTraP2, band interpolation and Boltzmann transport, 2 runs (5 atoms, 3 bands): 5 s (131 irreducible k-points) and 6 s (366 irreducible k-points) on 4 vCPUs (AMD EPYC).", "Together these used 2.7 vCPU-minutes."]}}